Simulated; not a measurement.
{"formula": "AgCu3F6", "space_group": "C2/m", "property": "phonon spectrum", "method": {"name": "harmonic phonons by finite displacements in r²SCAN", "program": "The DFT code for the forces and phonopy 4.13 for the interpolation, with our own scripts for the force constants and sums", "known_error": "In our tests on crystals that r²SCAN makes magnetic metals, the highest optical frequency at Γ, without any longitudinal shift, was typically 4% from the measured one and at worst 19% (12 crystals), but it gave a stable ferromagnet (hcp Co) a large imaginary mode in two programs."}, "notes": ["The force constants are from frozen waves at 6 distinct wavevectors, on a superlattice that is at least 12 Å across.", "The k-mesh stands for a supercell 36 Å across, and not the 48 or more that we aim at in a metal, to keep within our limits on one calculation's memory and time. The softest waves were calculated again with more k-points.", "In its magnetic state the force constants repeat in a cell 2 times the primitive one, in which modes are counted.", "The electrons are smeared by 0.15 eV, which weakens any anomaly that comes from the Fermi surface.", "The modes are counted in a larger cell than the crystal's primitive one, and each wave holds several of the crystal's own. So Γ, the zone's boundary and a wave that doubles the cell are here the larger cell's, and no frequency counts as the crystal's value at one of those.", "The sums over the modes are given whether or not the crystal survives to each temperature, and leave out anharmonicity, thermal expansion, the electrons' part and the spins' part.", "The k-points can move a metal's low modes far: in our tests a denser mesh raised one by half in one metal, and made a large imaginary one real in another.", "The spectrum is that of this magnetic state, and weak moments that the real metal lacks could hide an instability.", "An instability that the Fermi surface causes between the calculated wavevectors could be missed, as could a weak one to a uniform strain.", "The Debye temperature is that of a Debye spectrum with the same mean frequency, and can lie far from the usual one, which rests on the sound waves.", "Wavevectors q are in the reciprocal axes of the conventional cell.", "The remaining notes are on the crystal's structure and ground state.", "Without a U, r²SCAN can turn an insulating oxide or halide with moments into a metal.", "r²SCAN can give a metal moments that are too large, or that the real one lacks, and can choose the wrong order."], "caution": "Some of these results are doubtful; see the notes after them.", "values": {"has_imaginary_modes": null, "highest_frequency_cm-1": 487, "dispersion_in_the_larger_cell_cm-1": {"(ζ, 0, 0)": {"ζ = 0": [0, 0, 0, 13, 47, 50, 68, 68, 74, 76, 79, 84, 92, 108, 111, 112, 121, 126, 129, 131, 132, 132, 145, 145, 152, 157, 163, 166, 169, 178, 179, 184, 190, 196, 197, 202, 208, 217, 237, 255, 269, 270, 289, 297, 304, 307, 307, 322, 322, 324, 351, 359, 363, 368, 458, 460, 467, 470, 485, 487], "ζ = 1/2*": [19, 34, 46, 46, 52, 67, 70, 73, 78, 79, 82, 83, 90, 104, 110, 111, 118, 123, 127, 131, 136, 137, 140, 146, 155, 157, 160, 166, 171, 174, 175, 190, 191, 197, 198, 215, 215, 221, 237, 248, 270, 276, 278, 279, 295, 300, 314, 317, 325, 352, 365, 368, 382, 383, 449, 450, 458, 459, 476, 479], "ζ = 1": [30, 41, 59, 59, 60, 63, 67, 71, 72, 72, 87, 95, 103, 107, 119, 121, 125, 128, 128, 136, 139, 139, 139, 139, 148, 149, 149, 172, 174, 178, 178, 179, 191, 194, 217, 222, 222, 229, 235, 238, 256, 266, 275, 277, 279, 297, 313, 333, 345, 367, 368, 386, 417, 420, 425, 426, 434, 434, 473, 475]}, "(0, ζ, 0)": {"ζ = 0": [0, 0, 0, 13, 47, 50, 68, 68, 74, 76, 79, 84, 92, 108, 111, 112, 121, 126, 129, 131, 132, 132, 145, 145, 152, 157, 163, 166, 169, 178, 179, 184, 190, 196, 197, 202, 208, 217, 237, 255, 269, 270, 289, 297, 304, 307, 307, 322, 322, 324, 351, 359, 363, 368, 458, 460, 467, 470, 485, 487], "ζ = 1/2*": [22, 38, 48, 49, 57, 67, 69, 72, 77, 77, 90, 95, 99, 104, 111, 117, 119, 122, 138, 138, 142, 145, 146, 148, 149, 156, 158, 160, 164, 168, 177, 184, 194, 203, 203, 205, 230, 232, 235, 246, 261, 271, 277, 279, 281, 288, 306, 344, 346, 349, 374, 375, 413, 419, 422, 428, 452, 454, 458, 468], "ζ = 1": [30, 41, 59, 59, 60, 63, 67, 71, 72, 72, 87, 95, 103, 107, 119, 121, 125, 128, 128, 136, 139, 139, 139, 139, 148, 149, 149, 172, 174, 178, 178, 179, 191, 194, 217, 222, 222, 229, 235, 238, 256, 266, 275, 277, 279, 297, 313, 333, 345, 367, 368, 386, 417, 420, 425, 426, 434, 434, 473, 475]}, "(0, 0, ζ)": {"ζ = 0": [0, 0, 0, 13, 47, 50, 68, 68, 74, 76, 79, 84, 92, 108, 111, 112, 121, 126, 129, 131, 132, 132, 145, 145, 152, 157, 163, 166, 169, 178, 179, 184, 190, 196, 197, 202, 208, 217, 237, 255, 269, 270, 289, 297, 304, 307, 307, 322, 322, 324, 351, 359, 363, 368, 458, 460, 467, 470, 485, 487], "ζ = 1/4*": [34, 41, 42, 51, 57, 66, 74, 74, 75, 76, 94, 96, 105, 106, 112, 113, 114, 125, 130, 133, 134, 134, 142, 154, 155, 155, 162, 163, 169, 172, 178, 181, 201, 202, 205, 207, 215, 216, 242, 243, 270, 271, 274, 285, 292, 305, 314, 316, 324, 340, 365, 370, 380, 386, 449, 451, 457, 459, 477, 477], "ζ = 1/2": [30, 41, 59, 59, 60, 63, 67, 71, 72, 72, 87, 95, 103, 107, 119, 121, 125, 128, 128, 136, 139, 139, 139, 139, 148, 149, 149, 172, 174, 178, 178, 179, 191, 194, 217, 222, 222, 229, 235, 238, 256, 266, 275, 277, 279, 297, 313, 333, 345, 367, 368, 386, 417, 420, 425, 426, 434, 434, 473, 475]}}, "density_of_states": {"bin_width_cm-1": 25, "percent_of_modes": [1, 4, 8, 8, 8, 11, 9, 7, 5, 4, 4, 6, 4, 3, 3, 3, 2, 3, 5, 1]}, "mean_frequency_cm-1": 210, "mean_frequency_by_element_cm-1": {"Ag": 74, "Cu": 182, "F": 247}, "debye_temperature_of_the_mean_frequency_K": 403, "widest_gap_cm-1": 0, "zero_point_energy_meV_per_atom": 39.1, "vibrational_free_energy_meV_per_atom": {"50 K": 38, "100 K": 35, "200 K": 17, "298 K": -10, "600 K": -136, "1000 K": -361}, "vibrational_entropy_J_per_K_mol_atoms": {"50 K": 3.8, "100 K": 10.7, "200 K": 22.5, "298 K": 31.0, "600 K": 47.5, "1000 K": 60.0}, "isochoric_heat_capacity_J_per_K_mol_atoms": {"50 K": 6.6, "100 K": 13.6, "200 K": 20.1, "298 K": 22.4, "600 K": 24.3, "1000 K": 24.7}, "isochoric_specific_heat_at_298_K_J_per_g_K": 0.544, "mean_on_site_force_constant_N_per_m": {"Ag": 45, "Cu": 172, "F": 85}, "rms_displacement_along_one_axis_at_298_K_Å": null, "rms_displacement_along_one_axis_at_0_K_Å": null, "rms_displacement_by_axis_at_298_K_Å": null}, "structure": {"cell": {"a": 10.783, "b": 7.244, "c": 3.197, "beta": 92.26}, "sites": [["Ag", "2a", 0, 0, 0], ["Cu", "2b", 0, 0.5, 0], ["Cu", "4f", 0.25, 0.25, 0.5], ["F", "4i", 0.1835, 0, 0.474], ["F", "8j", 0.1204, 0.3075, 0.8974]], "relaxed_in": "r²SCAN", "starting_structure": "a calculated one from the Alexandria database"}, "ground_state": {"method": "r²SCAN", "program": "dft", "energy_above_hull_meV_per_atom": 73, "magnetic_order": "ferromagnetic", "kind_of_order_is_decided_in_this_method": false}, "notes_on_the_results": {"notes": ["At Γ the optical modes are at 13, 47, 50, 68, 68, 74, 76, 79, 84, 92, 108, 111, 112, 121, 126, 129, 131, 132 (×2), 145, 145, 152, 157, 163, 166, 169, 178, 179, 184, 190, 196, 197, 202, 208, 217, 237, 255, 269, 270, 289, 297, 304, 307, 307, 322, 322, 324, 351, 359, 363, 368, 458, 460, 467, 470, 485 and 487 cm⁻¹.", "On the zone's boundary, where a wave doubles the cell, the lowest mode at each point is 25 cm⁻¹ at q = (1/2, 1/2, 0), 29 cm⁻¹ at q = (1/2, 0, 1/4), 30 cm⁻¹ at q = (1, 0, 0), 36 cm⁻¹ at q = (1/2, 0, −1/4) and 42 cm⁻¹ at q = (0, 1/2, 1/4). The softest has 45% of its kinetic energy on Ag, 30% on F and 25% on Cu, and moves the atoms mostly along c.", "The spectrum has no gap wider than 6 cm⁻¹.", "A mode at Γ or on the zone's boundary is too soft, beside the calculation's noise, to be sure of its frequency or that it's real, so the displacements are unsettled and may be far off, and the sums at 50 to 200 K are less sure than the rest.", "It's calculated as a metal, without LO–TO splitting, so if the real crystal has a gap, the top of each band of modes may be too low.", "The forces are those of its calculated ferromagnetic order at 0 K.", "The dispersion's lines are in the reciprocal axes of the conventional cell, and run from Γ up to the wave that doubles the cell in which modes are counted, so each point also has the modes that are folded onto it. A point with * is interpolated, which is least sure for the lowest branches, and can make a real mode imaginary.", "The remaining notes are on the crystal's structure and ground state.", "The crystal's relaxation began in space group Cmmm with 10 atoms in the primitive cell, and didn't keep that symmetry.", "The magnetic order is undecided, since the lowest states are too close to rank with confidence.", "The ground state's Fermi level lies about 0.3 eV above a gap of about 0.6 eV, with 1 electron between them for every 10 atoms."]}, "run_times": {"this_property": ["r²SCAN single point, 228 runs (spin-polarised): from 28 s (20 atoms, 192 k-points) to 7.8 min (40 atoms, 192 k-points) on 16 vCPUs, summing to 11 h.", "phonopy, phonon spectrum and thermal properties from given force constants (20 atoms): 2 s on 4 vCPUs (AMD EPYC).", "phonopy, phonon density of states from given force constants (20 atoms): 2 s on 4 vCPUs (AMD EPYC).", "phonopy, phonon dispersion from given force constants (20 atoms): 1 s on 4 vCPUs (AMD EPYC).", "Together these used 174 vCPU-hours."]}}